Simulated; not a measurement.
{"formula": "Ce3Al", "space_group": "P2_1/m", "property": "plasma frequency and Fermi velocity", "method": {"name": "r²SCAN", "program": "The DFT code and BoltzTraP2 26.3.1", "known_error": "In our tests on 28 metals, its plasma frequencies missed the measured ones by 13% in the median and were mostly too high, most of all in the magnets Fe and FeSn, at 1.7 and 2.6 times the measured."}, "notes": ["BoltzTraP2 interpolated the bands from 2625 irreducible k-points. The sums over the Fermi surface are at 300 K, without spin–orbit coupling. The plasma frequency is Drude's, unscreened. All electrons are taken to have one mean free path λ, which isn't calculated. Correlations that make electrons heavier are left out.", "These are the figures of the magnetic order that is given, and can change much with that order.", "Where Ce's 4f states lie at the Fermi level, their correlation can make the real velocity and plasma frequency far lower.", "The remaining notes are on the crystal's structure and ground state.", "A real form can lie above another if it is made at high pressure or temperature. DFT can also misrank two forms, as r²SCAN puts rutile above anatase, and hcp Co above bcc.", "r²SCAN leaves the 4f electron of trivalent Ce at the Fermi level, which can make an insulator a metal. A partly filled 4f shell has several states in r²SCAN, and a calculation can end in one that is up to 0.1 eV per atom above the lowest.", "r²SCAN can give a metal moments that are too large, or that the real one lacks, and can choose the wrong order."], "caution": "The crystal's structure or ground state is in some doubt; see the notes after the results.", "structure": {"cell": {"a": 6.755, "b": 5.264, "c": 11.866, "beta": 91.08}, "sites": [["Ce", "2e", 0.0129, 0.25, 0.1747], ["Ce", "2e", 0.2252, 0.25, 0.4275], ["Ce", "2e", 0.2755, 0.25, 0.8962], ["Ce", "2e", 0.5023, 0.25, 0.7044], ["Ce", "2e", 0.7571, 0.25, 0.8952], ["Ce", "2e", 0.7726, 0.25, 0.4236], ["Al", "2e", 0.0047, 0.25, 0.6673], ["Al", "2e", 0.499, 0.25, 0.1561]], "relaxed_in": "r²SCAN", "starting_structure": "a calculated one from the Materials Project"}, "values": {"plasma_frequency_eV": 1.68, "rms_fermi_velocity_1e5_m_per_s": 1.27, "resistivity_times_mean_free_path_1e-16_ohm_m2": 26.9, "lowest_plasma_frequency_eV": 1.43, "highest_plasma_frequency_eV": 1.83, "resistivity_times_mean_free_path_along_best_axis_1e-16_ohm_m2": 23.0, "resistivity_times_mean_free_path_along_worst_axis_1e-16_ohm_m2": 33.7, "spin_polarisation_of_current_percent": -48}, "ground_state": {"method": "r²SCAN", "program": "dft", "energy_above_hull_meV_per_atom": 10, "magnetic_order": "ferromagnetic", "kind_of_order_is_decided_in_this_method": false}, "notes_on_the_results": {"notes": ["The plasma frequency is 1.83 eV along b, 1.76 along a and 1.43 normal to the ab plane, with a root mean square of 1.68.", "The resistivity times λ is 23.0 × 10⁻¹⁶ Ω m² along b, 26.0 at 2° from a and 33.7 at 2° from the normal to the ab plane, with a harmonic mean of 26.9.", "The mean plasma frequency is 0.86 eV for the majority spin and 1.45 eV for the minority spin, which add in squares. In these sums the two spins have 1.24 and 0.55 states per eV and atom, with root-mean-square velocities of 0.78 and 1.96 × 10⁵ m/s. With one relaxation time, the current's spin polarisation is 48%, in favour of the minority spin.", "The remaining notes are on the crystal's structure and ground state.", "The crystal lies 10 meV per atom above another structure of this formula, one from the Materials Project in space group Pm-3m.", "The magnetic order is undecided, since the lowest states are too close to rank with confidence."]}, "run_times": {"this_property": ["r²SCAN single point with band energies, 19 runs (16 atoms, 240 k-points, spin-polarised): from 65 s (bands at 56 k-points) to 3.2 min (bands at 320 k-points) on 16 vCPUs, summing to 42 min.", "BoltzTraP2, band interpolation and Boltzmann transport, 5 runs (16 atoms): from 7 s (48 bands, 56 irreducible k-points) to 62 s (49 bands, 2,625 irreducible k-points) on 4 vCPUs (AMD EPYC), summing to 1.7 min.", "Together these used 11 vCPU-hours."]}}